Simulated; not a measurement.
{"series": "Knocking atoms off bare Si(100), with buckled dimers (p(2×2)), then modified (added Br: 2 in the cell, or 1.7 per nm²), along the normal", "what_changes": "the kicked atoms", "about": "These values are gathered from the members' own records, and the series may have further members that aren't given here. A pair of members is compared in the methods that have both. The methods disagree on it if two put it in opposite orders, each by more than any stated margin, and it's otherwise too close to tell if one is within that margin. Signs are counted likewise. A percentage is null where the mean size is within the margin. Agreement between methods doesn't show that they're right.", "quantities": [{"quantity": "the least kick that takes it off, in eV", "methods_and_checks": ["Molecular dynamics in r²SCAN in VASP, on few k-points, with each threshold found to within 3%. Where surfaces are compared, each has one site, chosen for its few bonds to the host, and beside a foreign atom if any is. It needn't be the easiest site. A group's atoms all get the same velocity, and the threshold for a recoil of just one of them could be quite different. A sample was searched again in other functionals. Three thresholds in r²SCAN were checked against electron-beam damage. A threshold's largest part is the energy to free an atom, which was checked by 24 elements' cohesive energies, without zero-point or spin–orbit terms. In r²SCAN those are a mean of 0.36 eV (6%) off, and the differences between elements 0.51 eV (25%), of which 94% have the right sign. The three thresholds meet the marks that were set beforehand, but those differences miss theirs, of 20%, so a comparison between elemental solids is rough."], "members": [{"member": "Br from atom 73, with 1 bond to Si", "r²SCAN": 4.76}, {"member": "SiBr from atom 65, with 3 bonds to Si", "note": "A weaker kick tears the group apart, so this doesn't show how strongly its leading atom is held. Its own record lists doubts.", "r²SCAN": 16.5}]}, {"quantity": "the frozen removal energy, in eV", "methods_and_checks": ["In VASP, on few k-points. The energy to take the kicked atoms far away with every atom frozen, theirs and the slab's, as single points on the r²SCAN structure. The slab and the free atoms are each neutral, and each the lowest that a few starting spins led to. The other methods start from r²SCAN's electronic states, and only rVV10 has long-range dispersion. Nothing relaxes, so it's more than a desorption energy. It can't be measured."], "members": [{"member": "Br from atom 73, with 1 bond to Si", "r²SCAN": 3.64, "r²SCAN+rVV10": 3.76, "PBEsol": 3.81, "RPBE": 3.29, "HSE06": 3.59}, {"member": "SiBr from atom 65, with 3 bonds to Si", "note": "Its own record lists doubts.", "r²SCAN": 6.0, "r²SCAN+rVV10": 6.24, "PBEsol": 5.86, "RPBE": 5.12, "HSE06": 6.12}], "agreement": {"margin": 0.1, "all methods": {"on_each_member's_sign": {"agree": 2, "disagree": 0}, "on_each_pair's_order": {"agree": 1, "disagree": 0}}, "r²SCAN+rVV10 against r²SCAN": {"on_each_member's_sign": {"agree": 2, "disagree": 0}, "on_each_pair's_order": {"agree": 1, "disagree": 0}, "mean_difference": 0.18, "mean_absolute_difference_as_percent_of_the_mean_size": 3.7, "mean_absolute_difference_in_changes_between_members_as_percent_of_their_mean_size": 5.1}, "PBEsol against r²SCAN": {"on_each_member's_sign": {"agree": 2, "disagree": 0}, "on_each_pair's_order": {"agree": 1, "disagree": 0}, "mean_difference": 0.015, "mean_absolute_difference_as_percent_of_the_mean_size": 3.2, "mean_absolute_difference_in_changes_between_members_as_percent_of_their_mean_size": 13.1}, "RPBE against r²SCAN": {"on_each_member's_sign": {"agree": 2, "disagree": 0}, "on_each_pair's_order": {"agree": 1, "disagree": 0}, "mean_difference": -0.615, "mean_absolute_difference_as_percent_of_the_mean_size": 12.8, "mean_absolute_difference_in_changes_between_members_as_percent_of_their_mean_size": 22.5}, "HSE06 against r²SCAN": {"on_each_member's_sign": {"agree": 2, "disagree": 0}, "on_each_pair's_order": {"agree": 1, "disagree": 0}, "mean_difference": 0.035, "mean_absolute_difference_as_percent_of_the_mean_size": 1.8, "mean_absolute_difference_in_changes_between_members_as_percent_of_their_mean_size": 7.2}}}]}